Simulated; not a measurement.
{"formula": "IrSn", "space_group": "P6_3/mmc", "property": "surface energy and work function", "of": {"face": "(1 0 -1 0)", "termination": "Sn, with 2 Ir at 1.15 Å beneath it as cut"}, "method": {"name": "r²SCAN on a slab", "program": "dft", "known_error": "In our r²SCAN tests, work functions were 0.2 eV too low on average and up to 0.7 (37 faces of 16 crystals), and five elements' mean surface energies within 21% of measurement; compounds' are untested."}, "notes": ["The surface stress is rough: in our test on one face of a metal, it went from 0.8 to 1.9 N/m with the mesh and the thickness.", "The cut breaks 17.8 Ir–Sn (2.70 Å) bonds per nm², for the two new faces together.", "The slab is bare and stoichiometric. A learned potential (PET-OMat) chose its cut and starting positions, from which r²SCAN relaxed it. A reconstruction may have been missed, and no other thickness was tried.", "The values leave out spin–orbit coupling."], "structure": {"cell": {"a": 3.989, "c": 5.634}, "sites": [["Ir", "2a", 0, 0, 0], ["Sn", "2c", "1/3", "2/3", 0.25]], "relaxed_in": "r²SCAN", "starting_structure": "a measured one from the Crystallography Open Database", "slab": {"atoms": 20, "thickness_A": 17.3, "surface_cell": {"a": 3.99, "b": 5.63, "gamma": 90.0}}}, "values": {"surface_energy_J_per_m2": 1.32, "work_function_eV": 4.5, "tensile_surface_stress_averaged_over_directions_N_per_m": 0.1, "outer_atoms_move_out_from_slab_middle_A": {"Sn": -0.3}}, "ground_state": {"method": "r²SCAN", "program": "dft", "energy_above_hull_meV_per_atom": 0, "magnetic_order": "none"}, "run_times": {"this_property": ["The learned potential PET-OMat, first guess at the structure, which DFT may not use (4 atoms): 9 s on 4 vCPUs (AMD EPYC).", "The learned potential PET-OMat, screening and relaxations of candidate slabs, 3 runs (at most 112 atoms): from 22 s (1 face) to 1.8 min (13 faces) on 16 vCPUs (AMD EPYC), summing to 2.9 min.", "r²SCAN relaxation in a fixed cell, 5 runs (cell with vacuum): from 47 s (12 atoms, 100 k-points, 5 steps) to 14 min (40 atoms, 30 k-points, 7 steps) on 16 vCPUs, summing to 28 min.", "r²SCAN single point, 6 runs: from 21 s (8 atoms, 1,344 k-points) to 3.9 min (40 atoms, 56 k-points, cell with vacuum) on 16 vCPUs (AMD EPYC), summing to 9.3 min.", "r²SCAN single point, 4 runs: from 24 s (4 atoms, 2,352 k-points) to 2.3 min (4 atoms, 2,576 k-points) on 4 vCPUs, summing to 4.5 min.", "Together these used 11 vCPU-hours.", "These runs were for 5 cuts of its faces together."]}}